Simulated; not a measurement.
{"formula": "Ta4Fe7Ge6", "space_group": "Im-3m", "property": "electric field gradients and quadrupole couplings", "method": {"name": "r²SCAN", "program": "dft", "known_error": "In our tests on 74 crystals, none a known magnet or with a U, 83 quadrupole couplings lay typically 10% from the measured ones, but small ones can be far off, and in four salts with nearly degenerate d orbitals Fe's Mössbauer splittings were mostly 1.6 to 3 times too large."}, "notes": ["The gradients are for atoms at rest. Vzz is the tensor's principal value of largest size. A coupling is the size of eQVzz/h, for the isotope's tabulated quadrupole moment Q (Stone, IAEA, INDC(NDS)-0833, 2021). A site's number counts its element's sites in the structure's order.", "Spin–orbit coupling is left out, which can move the gradients at and beside Ta. In our tests it moved some heavy elements' by next to nothing, and Bi's in Bi₂Se₃ by over half.", "The remaining notes are on the crystal's structure and ground state.", "r²SCAN puts the magnetic metals Cr, Fe and Co too low in energy beside many of their compounds, so one that has been made can seem unstable, most of all where that element is among its competing phases.", "r²SCAN can give a metal moments that are too large, or that the real one lacks, and can choose the wrong order."], "caution": "Some of these results are doubtful; see the notes after them.", "values": {"sites": {"Ta": {"Vzz_1e21_V_per_m2": 37.8, "asymmetry": 0.02, "isotope": "181Ta", "quadrupole_coupling_size_MHz": 2897, "highest_NQR_line_MHz": 621}, "Fe1": {"Vzz_1e21_V_per_m2": -1.31, "asymmetry": 0.47}, "Fe2": {"Vzz_1e21_V_per_m2": 1.11, "asymmetry": 0.02}, "Ge": {"Vzz_1e21_V_per_m2": 3.28, "asymmetry": 0.17, "Vzz_axis": "along ⟨100⟩ (towards a neighbouring Fe)", "isotope": "73Ge", "quadrupole_coupling_size_MHz": 15.5, "highest_NQR_line_MHz": 2.58}}}, "structure": {"cell": {"a": 7.771}, "sites": [["Ta", "8c", 0.25, 0.25, 0.25], ["Fe", "2a", 0, 0, 0], ["Fe", "12d", 0.25, 0, 0.5], ["Ge", "12e", 0.3086, 0, 0]], "relaxed_in": "r²SCAN", "starting_structure": "a calculated one from the Alexandria database"}, "ground_state": {"method": "r²SCAN", "program": "dft", "energy_above_hull_meV_per_atom": 105, "magnetic_order": "antiferromagnetic"}, "notes_on_the_results": {"notes": ["By Löwdin's projections, Ge's p orbital along the axis of Vzz holds 0.99 electrons, and the two across it 1.10 each on average. These counts move charge from anions to cations, so they compare only between sites with like neighbours, and to about 0.03 electron. In our tests an imbalance of under 0.2 electron followed the gradient poorly.", "At Ta, Fe1 and Fe2, a coarser mesh of k-points may change the gradient by up to a quarter, or by 0.04 × 10²¹ V/m² where it is small.", "The gradients are those of the magnetic state, whose order, uneven filling of the orbitals or slight distortion can give a site a gradient or an asymmetry that the structure's symmetry forbids. Where it makes a site's atoms differ, the largest is given. Vzz runs from +2.84 to +3.28 at Ge and from +0.64 to +1.11 at Fe2. An NQR line leaves out the hyperfine field of that order, which would split it.", "The remaining notes are on the crystal's structure and ground state.", "A non-collinear magnetic order, of which none was calculated, is likely to be lower.", "In its magnetic order, a distortion strains the crystal by up to 0.8% and shifts atoms by up to 0.01 Å, which is averaged out in the structure that is given."]}, "run_times": {"this_property": ["r²SCAN single point with electric field gradients, 2 runs (34 atoms, spin-polarised): 1.8 min (250 k-points) and 2.1 min (108 k-points) on 16 vCPUs.", "r²SCAN single point (34 atoms, 256 k-points, spin-polarised): 5.5 min on 16 vCPUs (Intel Xeon).", "Together these used 2.5 vCPU-hours."]}}